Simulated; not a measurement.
{"formula": "Ca4Bi2Te", "space_group": "I-42d", "property": "dielectric response", "method": {"name": "r²SCAN perturbation theory for the field, and r²SCAN+rVV10 finite displacements for the vibrations, at 0 K", "program": "dft", "known_error": "In our tests against measurements, in r²SCAN, electronic permittivities of main-group and closed-shell compounds were typically 4% too high (65 crystals), and static ones under 20 were 4% off (85, mostly measured at room temperature)."}, "notes": ["In our tests on crystals that have gaps under 1.5 eV and no Pb or Bi, the electronic permittivity was up to 40% off.", "The indices and the reflectance, at normal incidence, hold well below the gap and above the vibrations, and the polarisability is by Clausius and Mossotti's relation. A single permittivity is a mean over directions, and the single index and the reflectance follow from the mean electronic permittivity. The principal indices are listed lowest first, and the birefringence is their spread.", "Tensors have x along a and y in the plane of a and b, and a Born tensor is that of the atom at its site's listed position, with a row for each direction of the field.", "The listed frequencies are harmonic, at Γ and transverse, with each degenerate set given once. Stability away from Γ wasn't calculated.", "The static permittivity is for a cell that keeps its shape, so it leaves out any part from a piezoelectric strain.", "The values leave out spin–orbit coupling.", "The remaining notes are on the crystal's structure and ground state.", "Without spin–orbit coupling, the gap in r²SCAN+rVV10 of a compound of Pb, Bi or Po can be far wider than the real one, as it is in PbTe and Bi₂Te₃.", "With spin–orbit coupling a gap in r²SCAN+rVV10 is usually too narrow, so it needn't be nearer the real one than the gap without."], "structure": {"cell": {"a": 9.551, "c": 9.551}, "sites": [["Ca", "16e", 0.0746, 0.1758, 0.3061], ["Bi", "8d", 0.369, 0.25, 0.125], ["Te", "4a", 0, 0, 0]], "relaxed_in": "r²SCAN+rVV10", "starting_structure": "a guess, made by putting other elements into another crystal's structure, and relaxing or resizing it with learned potentials"}, "values": {"static_permittivity": 18.2, "electronic_permittivity": 9.71, "ionic_permittivity": 8.5, "refractive_index": 3.12, "principal_refractive_indices": [3.112, 3.112, 3.123], "birefringence": 0.011, "reflectance_below_the_gap": 0.264, "electronic_polarisability_Å3_per_formula_unit": 38.7, "static_permittivity_tensor": [[17.9, 0, 0], [0, 17.9, 0], [0, 0, 18.8]], "electronic_permittivity_tensor": [[9.68, 0, 0], [0, 9.68, 0], [0, 0, 9.75]], "born_charges_e": [{"site": "Ca", "mean": 2.26, "tensor": [[2.36, -0.23, -0.25], [-0.17, 2.15, 0.11], [-0.19, 0.12, 2.28]]}, {"site": "Bi", "mean": -3.07, "tensor": [[-3.02, 0, 0], [0, -3.1, 0.15], [0, 0.07, -3.08]]}, {"site": "Te", "mean": -2.92, "tensor": [[-2.89, -0.09, 0], [0.09, -2.89, 0], [0, 0, -2.98]]}], "infrared_active_frequencies_cm-1": [62, 64, 71, 79, 80, 81, 121, 125, 130, 142, 146, 151, 164, 167, 198], "permittivity_that_each_adds": [0.31, 0.01, 0.01, 0.4, 0.5, 0.11, 0.07, 0.36, 0.73, 3.35, 2.15, 0.45, 0.01, 0.04, 0.02], "other_optical_frequencies_cm-1": [62, 66, 67, 72, 77, 130, 130, 158, 165, 168, 182, 196, 196, 209], "highest_polar_longitudinal_frequency_cm-1": 200}, "ground_state": {"method": "r²SCAN+rVV10", "program": "dft", "energy_above_hull_meV_per_atom": 0, "magnetic_order": "none"}, "notes_on_the_results": {"notes": ["Of the 8.50 that the ions add to the mean permittivity, 3.35 comes from the vibration at 142 cm⁻¹ (kinetic energy 77% Ca and 15% Bi), 2.15 from that at 146 cm⁻¹ (74% Ca and 25% Bi) and 0.73 from that at 130 cm⁻¹ (77% Ca and 16% Te). The lowest vibration that adds 0.1 or more is at 62 cm⁻¹ (70% Bi, 19% Te and 10% Ca), and adds 0.31. The polar vibrations' mean frequency, weighted by what each adds and taken over inverse squares, is 119 cm⁻¹.", "The lowest optical vibration's kinetic energy is 78% Bi and 22% Ca, and the highest one's 100% Ca."]}, "run_times": {"this_property": ["r²SCAN+rVV10 finite-difference Γ-point phonons with their ground state (14 atoms, 32 k-points): 69 s on 16 vCPUs (AMD EPYC).", "r²SCAN DFPT permittivity and Born charges with their ground state (14 atoms, 32 k-points, further k-points of its own for the field's response): 18 s on 16 vCPUs (AMD EPYC).", "Together these used 23 vCPU-minutes."]}}